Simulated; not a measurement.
{"formula": "Bi2MgMnO6", "space_group": "R3", "property": "relaxed structure and formation energy", "method": {"name": "r²SCAN+U (U = 1.7 eV on Mn)", "program": "dft", "known_error": "On oxides and halides with a U in our tests, it missed measured formation enthalpies by 0.03 eV per atom and volumes by 1% on average. Its competing phases and elements may have used any of our builds. Put on one zero, their energies agreed within 0.13 meV per atom in nine of ten, but about one magnetic run in fifty ended in another state."}, "notes": ["A learned potential took the relaxation's first steps, and DFT finished it. No distortion of lower symmetry was looked for, except any that an order of spins or orbitals brings, so the crystal may be unstable against one.", "The values with spin–orbit coupling rest on a further run, with no atom moved and the spins started along c. All the others leave it out. In our tests on four compounds of Pb, formation energies lay 0.12 eV per atom below measured enthalpies on average without the coupling, and 0.03 below with it.", "The hull is built from a list of measured and predicted phases of these elements, in the same method. Most of those were relaxed by a learned potential and then loosely by DFT, which in a few left the potential's cell as it was.", "The energies of the metals with a U, and of O₂, F₂ and Cl₂, each have a shift that is fitted to measured formation enthalpies.", "A label such as Bi1 counts that element's sites, in the structure's order.", "The formation energy is relative to rhombohedral Bi, hcp Mg, Mn's fitted energy and O₂'s fitted energy.", "Its gap is called direct or indirect in the zone of the magnetic cell, which is twice as large as the crystal's primitive cell and folds its bands.", "In our tests on oxides, the gap in r²SCAN with a U missed measured ones by 0.5 eV on average, and was about as often too wide as too narrow.", "r²SCAN+U can choose the wrong magnetic order, or give one to a crystal that really has none."], "values": {"formation_energy_eV_per_atom": -1.87, "energy_above_hull_meV_per_atom": 11, "band_gap_eV": 1.97, "gap_is_direct": false, "least_direct_gap_eV": 2.13, "density_g_per_cm3": 8.24, "volume_Å3_per_atom": 11.96, "magnetic_order": "antiferromagnetic", "kind_of_order_is_decided_in_this_method": true, "net_moment_μB_per_formula_unit": 0.0, "formation_energy_with_spin_orbit_eV_per_atom": -1.775, "band_gap_with_spin_orbit_eV": 1.89, "dimensions_of_bonding": 3, "is_polar": true, "nearest_neighbours_Å": {"Mn–O": 1.9, "Mg–O": 2.01, "Bi–O": 2.31}, "neighbours": {"Bi1": "6 O (3 at 2.33 and 3 at 2.46 Å)", "Bi2": "6 O (3 at 2.31 and 3 at 2.50 Å)", "Mg": "6 O (3 at 2.01 and 3 at 2.14 Å) [MgO₆ octahedron, angles 82 to 99°]", "Mn": "6 O (3 at 1.90 and 3 at 1.92 Å) [MnO₆ octahedron, angles 84 to 96°]", "O1": "1 Mn at 1.90 Å, 1 Mg at 2.14 Å and 2 Bi at 2.33 and 2.50 Å", "O2": "1 Mn at 1.92 Å, 1 Mg at 2.01 Å and 2 Bi at 2.31 and 2.46 Å"}, "shortest_distances_of_other_pairs_Å": {"Bi–Mn": 2.98, "Bi–Mg": 3.07, "Mg–Mn": 3.85, "Bi–Bi": 3.9}, "lowest_mixture_of_other_formulas": [{"formula": "Bi2O3", "space_group": "P2_1/c", "share_of_atoms": 0.4, "formation_energy_eV_per_atom": -1.373, "structure_is_from": "the Materials Project"}, {"formula": "Mg2MnO4", "space_group": "P4_122", "share_of_atoms": 0.35, "formation_energy_eV_per_atom": -2.598, "structure_is_by_analogy": true}, {"formula": "Bi3Mn3O11", "space_group": "Pn-3", "share_of_atoms": 0.17, "formation_energy_eV_per_atom": -1.637, "structure_is_by_analogy": true}, {"formula": "BiMn2O5", "space_group": "Pbam", "share_of_atoms": 0.08, "formation_energy_eV_per_atom": -1.814, "structure_is_from": "the Materials Project"}], "energy_above_that_mixture_meV_per_atom": 11}, "structure": {"cell": {"a": 5.511, "c": 13.634}, "sites": [["Bi", "3a", 0, 0, 0], ["Bi", "3a", 0, 0, 0.4987], ["Mg", "3a", 0, 0, 0.225], ["Mn", "3a", 0, 0, 0.7172], ["O", "9b", 0.1075, 0.773, 0.789], ["O", "9b", 0.1162, 0.3635, 0.2947]], "relaxed_in": "r²SCAN+U (U = 1.7 eV on Mn)", "before_relaxation": {"source": "a calculated one, made by putting other elements into a structure from the Materials Project or the Crystallography Open Database and relaxing it with the learned potential PET-OMat", "space_group": "R3", "cell": {"a": 5.581, "c": 13.825}, "sites": [["Bi", "3a", 0, 0, 0], ["Bi", "3a", 0, 0, 0.4984], ["Mg", "3a", 0, 0, 0.2252], ["Mn", "3a", 0, 0, 0.7171], ["O", "9b", 0.1, 0.7654, 0.7894], ["O", "9b", 0.1094, 0.3635, 0.2948]]}}, "notes_on_the_results": {"notes": ["Through its 6 O, Bi1 shares a face with 1 Mg, edges with 3 Mn, and corners with 6 Bi (Bi–O–Bi 108 to 111°) and 3 Mg. Through its 6 O, Bi2 shares a face with 1 Mn, edges with 3 Mg, and corners with 6 Bi (Bi–O–Bi 108 to 111°) and 3 Mn. Through its 6 O, Mg shares a face with 1 Bi, edges with 3 Bi, and corners with 3 Bi and 6 Mn. Through its 6 O, Mn shares a face with 1 Bi, edges with 3 Bi, and corners with 3 Bi and 6 Mg.", "Another structure of this formula, one from Alexandria in space group P2_1/c, lies 7 meV per atom above the crystal.", "Occupations of the d shells' natural orbitals, out of 1 for each spin, with U = 1.7 eV on Mn: Mn, majority 0.99 × 3, 0.48 × 2 and minority 0.32 × 2, 0.13 × 2, 0.12."]}, "run_times": {"relaxation_and_ground_state": ["r²SCAN+U single point, 4 runs (spin-polarised): from 8 s (10 atoms, 4×4×4 k-mesh) to 28 s (10 atoms, 7×7×7 k-mesh) on 4 vCPUs (AMD EPYC), summing to 64 s.", "r²SCAN+U single point, 4 runs (spin-polarised): from 9 s (20 atoms, 32 k-points, light settings) to 36 s (20 atoms, 200 k-points) on 16 vCPUs (AMD EPYC), summing to 71 s.", "r²SCAN+U relaxation (10 atoms, 4×4×4 k-mesh, spin-polarised, 6 steps): 17 s on 4 vCPUs (AMD EPYC).", "r²SCAN+U single point (10 atoms, 4×4×4 k-mesh, light settings): 7 s on 4 vCPUs (AMD EPYC).", "r²SCAN+U single point with band energies, 3 runs (20 atoms, spin-polarised): from 13 s (24 k-points, bands at 14 k-points) to 70 s (200 k-points, bands at 151 k-points) on 16 vCPUs (AMD EPYC), summing to 2.2 min.", "r²SCAN+U+SOC single point with band energies (20 atoms, 24 k-points, bands at 14 k-points): 1.9 min on 16 vCPUs (AMD EPYC).", "Together these used 92 vCPU-minutes."]}}